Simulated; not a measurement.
{"film": "amorphous In–Ga oxide (In:Ga = 2:1)", "defect": "an added H₂ molecule", "series": "H₂ molecules in amorphous In–Ga oxide (In:Ga = 2:1), from site to site", "method": "Plane-wave PAW DFT in our DFT code, at the one k-point (¼, ¼, ¼) and at the film's own fixed lattice. r²SCAN found the structures, with the middle of a smooth cutoff at 330 eV in the searches and then at 540 eV. HSE06, DD-PBE0 and HISS are single points at those structures, at 510 eV. DD-PBE0 has 1/ε∞ = 0.259 of exact exchange, by the film's calculated ε∞, and HISS is a double range-separated hybrid. An even number of electrons was relaxed without spin, and then tested for a lower magnetic state in r²SCAN, but in the hybrids only at saddles with a narrow gap. \"HSE06, relaxed\" is no single point, but has each structure converged again in HSE06. At each charge DFT relaxed starting structures about the site, and for a full shell that stayed there a learned potential proposed more. The lowest form at the site was taken, which needn't be the lowest in the cell. Where hops were searched, it then settled, step by step, into any lower minimum that it reaches with its electrons kept, either over less than 0.2 eV or, if that minimum is no hop away, by a way no higher than its lowest hop. Values are for the settled form unless they say otherwise. Only intact H₂ was searched, and a split pair may lie lower. Its turning is treated as a harmonic vibration, which is crude in a wide void. A formation energy has the Fermi level at the conduction edge, counts O from ½O₂ and H from ½H₂ at rest, and has Kumagai and Oba's correction for a charge's images. A level (q/q′) is the Fermi level at which those charges tie. Levels are counted from the same method's conduction edge in the perfect cell, with its atoms at rest, so a negative one is in the gap and a positive one in the band. That edge is at Γ, from a 2×2×2 mesh. Electrons that spread over more than a quarter of the atoms are the band's, and give no value. Atoms' shares and charges, lengths and harmonic wavenumbers are r²SCAN's. A free energy adds the ideal gas and three modes for each atom that comes or goes, and no other change in the film's vibrations or edges. To see whether the glass itself had relaxed, each full shell's form was undone, with any missing O put back in the best of up to 25 holes. A form one hop away wasn't, and may include such a gain. It's the end of one of the lowest few hops, and others may end lower. In, Ga and Zn count as bonded to O within 2.65, 2.35 and 2.5 Å, and to H within 2.45, 2.2 and 2.25. A bond to O is broken or made if it passes that by 0.15 Å on both sides. Coordinates are in Å from the O, the vacant site, the H or the middle of two H.", "film's_making": "The film is modelled by 8 cubic, periodic and stoichiometric cells of 180 atoms, with no surface and no hydrogen of their own. A learned potential cooled each from a melt, at 10 K/ps from 1,900 to 700 K, at no pressure. r²SCAN relaxed the cells to zero pressure, though a cube keeps a shear stress of about 1 GPa, and aged them: it put a vacancy (neutral, and +2) or a proton at each O, or a hydride beside each metal atom, relaxed, undid that and relaxed again, and kept any form that was over 0.04 eV lower with no O–O or metal–metal bond. A wider search can still find lower ones. A sputtered or ALD film isn't made so, and its structure may differ.", "known_errors": "At 34 sites r²SCAN's search was repeated with twice the effort and another seed. Of their 60 forms, 49 kept their energy within 0.05 eV. Seven came out lower, by up to 0.4 eV (about 30% of r²SCAN's gap), and four higher, by up to 0.75. Forms in five compositions were relaxed again in cells eight times as large, in r²SCAN at the lower cutoff and with no new search. Some bare vacancies then gave their electrons to the band, and fell by 0.4 to 1.5 eV (30% of r²SCAN's gap or more), so the small cell can hold forms that a film wouldn't. They were all three neutral ones whose filled level lay within 0.3 eV of the conduction edge, three of 13 from there to 0.7, and seven of nine at +1 within 0.6, but none of 13 deeper forms. With electrons kept at the defect, 39 levels moved by 0.05 eV (root mean square; 4% of that gap), and 81 formation energies by 0.06, but 20 others, in which more than five atoms move over 0.5 Å, by 0.18 (15%). At the same structures, 16 r²SCAN levels differed in VASP by 0.04 eV, and 40 formation energies by 0.07 (root mean squares; 3 and 5% of the gap). From each method's conduction edge, 29 levels lay on average 0.57 eV higher in r²SCAN than in the RPA with G₀W₀'s edge, and 0.40 higher in HSE06 (19 and 14% of G₀W₀'s gap). DD-PBE0's and HISS's differed from the RPA's by 2 and 5% of it (root mean squares), though their gaps are 17% wider.", "lab_check": "We found no measured energy of H₂ in such a film, so that is unchecked. In crystalline ZnO, r²SCAN's harmonic H–H stretch was 1.4% under the one that measured lines imply.", "cell": {"atoms": "In48 Ga24 O108", "side_Å": 13.25, "film's_density_g/cm³": 6.44}, "site": "cell 1, site 98, an O that was chosen beside its cell's widest void", "cell's_gap_eV": {"r²SCAN": 1.44, "HSE06": 2.44, "DD-PBE0": 3.22, "HISS": 3.4, "HSE06, relaxed": 2.55}, "charges": [{"charge": "0", "starting_structures": "33, of which 6 went to another place or bonding", "hydrogen_is": "H₂", "hydrogen": [{"nearest_O_Å": 2.053, "other_H_Å": 0.752, "Bader_charge_e": 0.08}, {"nearest_O_Å": 2.301, "its_metals": "In at 2.31 Å (5 O)", "other_H_Å": 0.752, "Bader_charge_e": -0.09}], "from_the_chosen_site_Å": 2.54, "film's_change": {"furthest_move": "O by 0.21 Å"}, "atoms_within_3.5_Å_xyz": "H -0.34 -0.08 -0.14; H 0.34 0.08 0.14; In 1.41 -1.36 -1.32; O -2.37 0.08 -0.40; O 0.79 0.24 -2.44; O -0.50 2.52 0.17; O 1.27 0.53 2.20; O -1.48 -1.52 1.65; O 1.64 -2.06 0.69; Ga 0.53 2.11 1.64; In 0.50 -1.53 2.30; O -0.23 -2.68 -1.40; Ga -2.72 -0.18 1.36; In -2.20 2.04 -1.12; O 2.55 1.95 -0.45; In 1.23 2.33 -2.09", "H's_wavenumbers_cm⁻¹": [4200, 823, 644, 558, 498, 401], "formation_energy_eV": {"r²SCAN": 0.38, "HSE06": 0.46, "DD-PBE0": 0.44, "HISS": 0.33, "HSE06, relaxed": 0.46}, "to_add_for_a_free_energy_eV": {"for its H, against 0.05 bar of H₂": {"100 °C": 0.66, "250 °C": 0.88, "400 °C": 1.11}}}], "note_on_the_runs": "A run of rough relaxations has up to four, with the time of all and the steps of the longest.", "run_times": ["rough r²SCAN relaxations of a search, in our DFT code, 10 runs (180 to 182 atoms): 50 to 714 s each on 8 vCPUs (AMD EPYC, Intel Xeon).", "relaxations with a learned potential, and not DFT (182 atoms): 10 s on one shared H100.", "r²SCAN relaxation and single point, in our DFT code (182 atoms): 339 s on 8 vCPUs (AMD EPYC).", "single points in HSE06, DD-PBE0, HISS, with the search for lower states, in our DFT code, 2 runs (180 to 182 atoms): 40 to 48 s each on one H200.", "HSE06 relaxation and single point, in our DFT code, 2 runs (180 to 182 atoms): 24 to 25 s each on one H200.", "r²SCAN force constants by finite differences, in our DFT code (182 atoms): 432 s on 8 vCPUs (AMD EPYC).", "the molecule H₂ in each method, in our DFT code (2 atoms): 61 s on one H200.", "rough r²SCAN relaxations of a search, in our DFT code (180 atoms): 18 s on one H200.", "r²SCAN relaxation and single point, in our DFT code (180 atoms): 16 s on one H200.", "single points in r²SCAN, HSE06, DD-PBE0, HISS, with the search for lower states, in our DFT code (180 atoms): 141 s on one H200.", "single points in HSE06, with the search for lower states, in our DFT code (180 atoms): 38 s on one H200."]}